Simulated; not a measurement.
{"formula": "CdIn2SnAs4", "space_group": "I-42m", "property": "dielectric response", "method": {"name": "r²SCAN perturbation theory for the field, and r²SCAN+rVV10 finite displacements for the vibrations, at 0 K", "program": "dft", "known_error": "In our tests against measurements, in r²SCAN, electronic permittivities were typically 5% off (81 crystals)."}, "notes": ["HSE06, or a U, can also open a gap in a crystal that is really a metal, and an insulator's response then doesn't apply to it.", "The remaining notes are on the crystal's structure and ground state.", "The ground state's two gaps alone don't show whether spin–orbit coupling has inverted the bands."], "caution": "The crystal's structure or ground state is in some doubt; see the notes after the results.", "values": {"static_permittivity": null, "electronic_permittivity": null, "ionic_permittivity": null, "refractive_index": null, "principal_refractive_indices": null, "birefringence": null, "reflectance_below_the_gap": null, "electronic_polarisability_Å3_per_formula_unit": null, "static_permittivity_tensor": null, "electronic_permittivity_tensor": null, "born_charges_e": null, "infrared_active_frequencies_cm-1": null, "permittivity_that_each_adds": null, "other_optical_frequencies_cm-1": null, "highest_polar_longitudinal_frequency_cm-1": null}, "structure": {"cell": {"a": 6.1, "c": 12.062}, "sites": [["Cd", "2a", 0, 0, 0], ["In", "4d", 0, 0.5, 0.25], ["Sn", "2b", 0, 0, 0.5], ["As", "8i", 0.2481, 0.2481, 0.3757]], "relaxed_in": "r²SCAN+rVV10", "starting_structure": "a calculated one, made by putting other elements into a structure from the Materials Project or the Crystallography Open Database and relaxing it with the learned potential PET-OMat"}, "ground_state": {"method": "r²SCAN+rVV10", "program": "dft", "energy_above_hull_meV_per_atom": 1, "magnetic_order": "none"}, "notes_on_the_results": {"notes": ["No permittivity is given. In r²SCAN+rVV10 the crystal has no gap, so it screens a steady field completely.", "The crystal has no gap in r²SCAN+rVV10, and a separate run found one of 0.34 eV in HSE06. Band gap in HSE06, with spin–orbit coupling: 0.24 eV, against 0.34 eV without it.", "The remaining notes are on the crystal's structure and ground state.", "The ground state's bands, in r²SCAN+rVV10, touch or overlap only slightly, and that functional can close a real gap."]}}